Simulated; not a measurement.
{"property": "capture of carriers at a defect's level", "host": "α-Al₂O₃", "formula": "Al2O3", "space_group": "R-3c", "defect": "C on a site of Al next to F on a site of O", "symbol": "C_Al–F_O", "level": "(0/-1)", "method": "Every value is calculated by DFT, and not measured, in our plane-wave PAW DFT code. Each is under its method's name: the screened hybrid HSE06; DD-r²SCAN, which is r²SCAN with a share of 1/ε∞ = 0.322 of unscreened exact exchange; the middle-range hybrid HISS; or plain r²SCAN, whose gap is too narrow. The cell has 190 sites, on r²SCAN's lattice, with one mean-value k-point and smooth cutoffs centred on 510 eV (HSE06 and HISS) and 570 eV (DD-r²SCAN and r²SCAN). Each charge's start came from a search of many sites, shapes and spins in r²SCAN and HSE06, on an earlier build. HSE06 relaxed those starts. To find two states that a downhill path joins, one charge's structure is then given the other charge and relaxed. Each method relaxed both states at those spins, and followed each along the line through the minima, with closed shells kept unpolarised. Lower electronic states were searched for at both minima's structures, and not at the other points. The points take a looser SCF tolerance than the default, which moved a test's energy by under 0.2 meV. Where the carrier leaves its orbital on the defect, the difference of the two curves is extended as a straight line. Levels have Kumagai and Oba's correction (Phys. Rev. B 89, 195205), and count from that method's own band edges. The ions beyond the cell are added, as a second vibration that a point charge displaces, to the relaxation energies, Huang–Rhys factors, light, barriers and cross-sections. Cross-sections follow Alkauskas, Yan and Van de Walle (Phys. Rev. B 90, 075202), on each method's anharmonic curves. All take HSE06's electron–phonon coupling with the bands within 26 meV of the edge, uncorrected for the cell's charge, and a point charge's Sommerfeld factor at HSE06's harmonic mean mass. That analysis is by our own code. There is no spin–orbit coupling, dispersion term, vibrational entropy or narrowing of the gap by vibrations.", "lab_check": {"result": "This kind missed most of the marks that were set before it was compared with measurements. Only its levels passed. The figures are HSE06's, mostly for Si, Ge and GaN, and no gate oxide or silicon nitride was checked.", "levels": "Passed in HSE06 and DD-r²SCAN, and missed in the other two. 55 of 57 were found, and missed by 0.13 eV on average (10% of the gap), and by up to 0.67. DD-r²SCAN's missed by 0.13, HISS's by 0.18 and r²SCAN's by 0.28. Differences within a host missed by 0.14 eV, which is 90% of their mean size, though those over 0.2 eV had the right sign in 93% of pairs. The only three in oxides (Ga₂O₃ and ZnO) were all about 0.4 eV too shallow (34 to 71% of their depth). HSE06's gaps of GaN and AlN are 8% too narrow, and the other hybrids' 5 to 16% too wide. Oxides' gaps may be further off.", "relaxation_energies": "Missed. 20 were too large by 0.17 eV on average (53% of the measured mean), as an offset and not a factor, and the other hybrids' were larger still. In GaN about 0.07 eV of that comes from how the measured ones are defined. Changes within a host were good to 28%, and those over 0.1 eV had the right sign in 96% of pairs. Ten phonon energies were 37% too low, largely as they leave out the ions beyond the cell.", "light": "Missed. All 16 energies were too low, by 0.45 eV on average (17%; DD-r²SCAN's missed by 12% and HISS's by 11%) and by up to 1.3 in ZnO, though changes over 0.2 eV within a host all had the right sign. Ten widths in GaN were within 11% on average, but their order was unreliable.", "cross_sections": "Missed badly. 30 of 44 got a value. The 16 that release under three times their relaxation energy were off by a median factor of 10, and by up to 10⁵. The other 14 were off by a median factor of about 6,000, and by up to 10¹⁰ or more, nearly all too low, as were all 7 at attractive centres.", "barriers": "Missed. The cross-sections' own had a value for only 11, which missed by 0.02 eV on average, or as much as their size. Of the 16 classical barriers on the curves, 8 were under 0.1 eV, and the rest were 0.12 to 2.3 eV. So a high barrier or a small cross-section here doesn't show that the real capture is slow."}, "known_error": "A random sample, of 69 levels of 25 defects, was repeated in HSE06 in a cell about twice as large, at one k-point. In gaps over 2 eV the levels moved by 0.3% of the gap on average, the relaxation energies by 1.5% of their mean and the barriers by 5% of theirs. In narrower gaps those were 1.3%, 7% and 27%, the last mostly in a few cases. Cross-sections typically moved under twofold, but at worst by over 10⁵ (in Ge). By the later, fuller set of those repeats, about one in nine distances between the minima, and one in seven Huang–Rhys factors, moved by 10% or more. Searching 26 crossings in all coordinates changed their barriers by about 20% of their mean, and lowered 5 by over 0.1 eV. In a small cell, VASP's HSE06 repeated 172 sums of the two relaxation energies to 0.3% of their mean in the wider gaps, and to 0.5% in the narrower. In one more it ended in another electronic state, and was 55% higher. A barrier that rests on an extended curve is rough. Searching 61 defects again, with three times the random moves, found a lower state at 7 of their 183 stable charges (4%).", "definitions": "Q is the mass-weighted distance along the straight line from the higher charge's minimum (x = 0) to the lower's (x = 1). A charge's relaxation energy is its energy at the other's structure above its own minimum. Its phonon energy is from the cell's curvature along Q about that minimum, and its Huang–Rhys factor counts the phonons in its relaxation. A barrier on the curves is the least classical energy at which the two states meet, with the carrier at its band's edge. Tunnelling or a crossing off the line can make a real activation energy far lower, and a repulsive centre's field adds to it. Marcus's is (released − λ)²/4λ, for the mean relaxation energy λ, where the two are within twofold. A capture is inverted if it releases more than the final charge's relaxation energy. Light's energies are vertical ones, between the level and that band's edge. They're given where they lie in the gap and both charges keep the carrier on the defect, and don't show that it glows. A width is at half height, for a Gaussian. It takes one vibration along the line for all those in the cell, and so is narrower than they would give wherever soft and stiff ones both take part. A cross-section is for direct capture by many phonons alone, into one final structure, and is the coefficient over √(3kT/m), with the density-of-states mass. It leaves out capture through excited or hydrogen-like states, other vibrations, Auger capture and light, so a real one can be far larger. The carrier is taken to be in its band, though many oxides trap holes by themselves. A host's atom between the sites, with an empty site beside it, has sometimes just swung aside by about 1 Å, with its bonds whole. A small v is a vacancy.", "notes_with_values_in_HSE06_unless_they_name_another_method": ["Some of these results are doubtful; see the notes after them."], "band_gap_eV": {"HSE06": 8.11, "DD-r²SCAN": 10.15, "HISS": 9.45, "r²SCAN": 7.15}, "level_above_valence_band_eV": {"HSE06": 5.45, "DD-r²SCAN": 6.37, "HISS": 6.04, "r²SCAN": 4.51}, "distance_between_the_minima_u½Å": {"HSE06": 1.92, "DD-r²SCAN": 2.05, "HISS": 2.04, "r²SCAN": 1.9}, "longest_move_of_an_atom_Å": {"HSE06": 0.22, "DD-r²SCAN": 0.26, "HISS": 0.26, "r²SCAN": 0.21}, "part_of_each_relaxation_energy_from_ions_beyond_the_cell_eV": 0.39, "states": [{"charge": 0, "net_spin_μB": 0, "structure_in_HSE06": "One C lies between the sites, with 2 O at 1.33 to 1.35 Å and 1 Al at 2.27 Å. One F lies on a 4-fold site of O, with 3 Al at 1.85 to 2.03 Å, 1 C at 2.31 Å and 1 O at 2.41 Å. A 6-fold site of Al is empty, 1.50 Å from the C and 2.03 Å from the F. Those two atoms are 2.31 Å apart.", "relaxation_energy_eV": {"HSE06": 2.07, "DD-r²SCAN": 2.23, "HISS": 2.21, "r²SCAN": 2.01}, "phonon_energy_meV": {"HSE06": 64, "DD-r²SCAN": 63, "HISS": 63, "r²SCAN": 64}, "Huang_Rhys_factor": {"HSE06": 30.0, "DD-r²SCAN": 33.0, "HISS": 33.0, "r²SCAN": 29.0}}, {"charge": -1, "net_spin_μB": 1, "structure_in_HSE06": "One C lies between the sites, with 2 O at 1.44 to 1.48 Å and 1 Al at 2.12 Å. A 6-fold site of Al is empty, 1.38 Å from the C and 2.15 Å from the F. Those two atoms are 2.33 Å apart.", "relaxation_energy_eV": {"HSE06": 1.98, "DD-r²SCAN": 2.12, "HISS": 2.1, "r²SCAN": 1.96}, "phonon_energy_meV": {"HSE06": 60, "DD-r²SCAN": 58, "HISS": 58, "r²SCAN": 59}, "Huang_Rhys_factor": {"HSE06": 30.0, "DD-r²SCAN": 33.0, "HISS": 33.0, "r²SCAN": 30.0}}], "electron_capture": {"reaction": "C_Al–F_O(0) + e⁻ → C_Al–F_O(-1)", "centre": "neutral", "energy_released_eV": {"HSE06": 2.66, "DD-r²SCAN": 3.78, "HISS": 3.4, "r²SCAN": 2.64}, "barrier_on_the_curves_eV": {"HSE06": 0.07, "r²SCAN": 0.07}, "Marcus's_barrier_eV": {"HSE06": 0.05, "DD-r²SCAN": 0.3, "HISS": 0.18, "r²SCAN": 0.05}, "emitted_light_eV": {"HSE06": 0.68, "DD-r²SCAN": 1.66, "HISS": 1.3, "r²SCAN": 0.68}, "its_width_at_0_K_eV": {"DD-r²SCAN": 0.88, "HISS": 0.87}, "absorbed_light_that_frees_the_carrier_eV": {"HSE06": 4.73, "DD-r²SCAN": 6.02, "HISS": 5.62, "r²SCAN": 4.66}, "doubts_on_the_cross_section": "With the coupling at C_Al–F_O(0) instead, HSE06 gives 5.1e-19 cm².", "direct_multiphonon_cross_section_at_300_K_cm²": {"HSE06": 1.7e-15, "DD-r²SCAN": 6.1e-18, "HISS": 8.3e-17, "r²SCAN": 1.7e-15}, "its_range_among_the_hybrids_in_decades": 2.4, "in_HSE06": {"coupling_eV_per_u½Å": 0.045, "coupling_taken_at": "C_Al–F_O(-1)", "Sommerfeld_factor_at_300_K": 1.0, "coefficient_at_300_K_cm³_per_s": 3.2e-08, "cross_section_cm²": {"150 K": 2.1e-15, "450 K": 1.6e-15}, "its_activation_energy_near_300_K_eV": 0.0}}, "hole_capture": {"reaction": "C_Al–F_O(-1) + h⁺ → C_Al–F_O(0)", "centre": "attractive", "energy_released_eV": {"HSE06": 5.45, "DD-r²SCAN": 6.37, "HISS": 6.04, "r²SCAN": 4.51}, "Marcus's_barrier_eV": {"HSE06": 1.45, "DD-r²SCAN": 2.01, "HISS": 1.75, "r²SCAN": 0.8}, "emitted_light_eV": {"HSE06": 3.38, "DD-r²SCAN": 4.13, "HISS": 3.83, "r²SCAN": 2.49}, "its_width_at_0_K_eV": {"HSE06": 0.88, "DD-r²SCAN": 0.91, "HISS": 0.91, "r²SCAN": 0.86}, "absorbed_light_that_frees_the_carrier_eV": {"HSE06": 7.43, "DD-r²SCAN": 8.49, "HISS": 8.15, "r²SCAN": 6.47}, "doubts_on_the_cross_section": "An attractive centre often captures much faster through its hydrogen-like states.", "direct_multiphonon_cross_section_at_300_K_cm²": {"HSE06": "under 1e-24", "DD-r²SCAN": "under 1e-24", "HISS": "under 1e-24", "r²SCAN": 1.6e-21}, "in_HSE06": {"coupling_eV_per_u½Å": 0.0094, "coupling_taken_at": "C_Al–F_O(0)", "Sommerfeld_factor_at_300_K": 15.0}}, "agreement_between_methods": {"the_level_lies": {"in the gap's upper half": "HSE06, DD-r²SCAN, HISS and r²SCAN"}, "the_lower_barrier_on_the_curves_is": {"the electron's": "HSE06, DD-r²SCAN, HISS and r²SCAN"}, "the_electron's_capture_is": {"inverted": "HSE06, DD-r²SCAN, HISS and r²SCAN"}, "the_hole's_capture_is": {"inverted": "HSE06, DD-r²SCAN, HISS and r²SCAN"}, "range_of_λ_among_the_hybrids_as_percent_of_its_mean": 7}, "atoms_in_HSE06": {"orbital_that_takes_the_carrier": "By Löwdin's projections at x = 0.5 and one k-point, which can make like atoms differ, it has 70% on C1 (mostly p), 7% on O2 (mostly p) and 7% on O1 (mostly p), and 0% on the half of the atoms that is furthest from the defect.", "bonds_and_near_distances_that_change_most_Å_from_0_to_-1": ["O10–Al4 2.062 → 2.274", "Al6–O1 2.352 → 2.165", "Al4–O9 2.070 → 2.231", "Al4–O8 2.079 → 2.237", "Al4–C1 2.267 → 2.116", "O2–Al5 2.098 → 1.962"], "columns": "atom | place at x = 0, in Å from the defect's middle | move to x = 1, in Å | moments at x = 0 and 1, in μB | Bader charges likewise", "nearest_atoms": ["C1 | 0.42 -0.77 0.68 | -0.09 0.09 -0.09 | 0.00 0.63 | 1.12 0.38", "F1 | -0.65 1.19 0.08 | -0.07 0.13 -0.03 | 0.00 0.04 | -0.92 -0.94", "O1 | -0.36 -1.72 0.18 | -0.11 -0.08 -0.01 | 0.00 0.08 | -1.47 -1.48", "O2 | 1.65 -0.63 0.15 | 0.10 -0.05 0.03 | 0.00 0.08 | -1.48 -1.48", "Al1 | -2.25 0.96 0.98 | -0.01 0.01 0.00 | 0.00 0.01 | 2.60 2.60", "Al2 | 0.27 2.29 -1.34 | -0.01 -0.01 0.00 | 0.00 0.01 | 2.59 2.59", "Al3 | 0.23 2.42 1.43 | -0.01 0.01 -0.01 | 0.00 0.00 | 2.59 2.59", "O4 | -1.32 -0.42 -2.19 | 0.01 0.02 0.00 | 0.00 0.00 | -1.70 -1.70", "O5 | 1.01 -1.78 -2.22 | -0.01 0.00 0.01 | 0.00 0.00 | -1.70 -1.70", "O6 | 1.07 -2.03 2.32 | 0.01 -0.06 0.03 | 0.00 0.04 | -1.68 -1.72", "Al4 | 0.23 -0.41 2.91 | 0.01 -0.04 -0.21 | 0.00 0.03 | 2.59 2.57", "O7 | -0.49 3.60 0.09 | 0.00 0.05 0.00 | 0.00 0.00 | -1.72 -1.72", "Al5 | 2.70 -1.89 1.46 | -0.03 0.02 -0.03 | 0.00 0.01 | 2.59 2.58", "Al6 | -2.14 -1.72 -1.35 | 0.08 0.01 0.06 | 0.00 0.01 | 2.59 2.59", "O8 | -0.51 -1.69 4.38 | -0.01 -0.02 0.01 | 0.00 0.00 | -1.72 -1.72", "O9 | 1.69 -0.43 4.38 | 0.01 -0.01 0.00 | 0.00 0.00 | -1.72 -1.72", "O10 | -0.49 0.84 4.38 | -0.01 0.02 0.02 | 0.00 0.00 | -1.72 -1.72"]}, "curves_in_HSE06": {"columns": "x | Q in u½Å | the cell's energy in eV above its own minimum, of C_Al–F_O(0) | of C_Al–F_O(-1). Brackets mark a point that the curve leaves out, as one charge's electrons are changing their state there or before it, and a dash one that wasn't obtained.", "points": ["-1.17 | -2.24 | 2.604 | –", "-0.86 | -1.65 | 1.405 | –", "-0.57 | -1.09 | 0.606 | (3.714)", "-0.28 | -0.54 | 0.146 | 2.602", "0.00 | 0.00 | 0.000 | 1.584", "0.25 | 0.48 | 0.111 | 0.889", "0.50 | 0.96 | 0.435 | 0.394", "0.75 | 1.44 | 0.960 | 0.098", "1.00 | 1.92 | 1.673 | 0.000", "1.30 | 2.49 | 2.750 | 0.137", "1.62 | 3.11 | 4.171 | 0.596", "1.96 | 3.76 | 5.843 | 1.396", "2.32 | 4.44 | 7.749 | 2.596"]}, "host_crystal": {"primitive_cell_Å": ["-4.7596 0.0000 0.0000", "2.3798 -4.1219 0.0000", "-2.3798 1.3740 4.3321"], "supercell_matrix": [[-2, -3, -1], [0, 2, -1], [3, 0, -1]], "nearest_image_Å": 12.7, "means_over_directions_in_r²SCAN": {"optical_permittivity": 3.1, "static_permittivity": 10.1, "mean_longitudinal_optical_phonon_meV": 108}, "masses_of_one_band_and_valley_in_HSE06": {"electron": {"density_of_states": 0.38, "harmonic_mean": 0.38}, "hole": {"density_of_states": 2.1, "harmonic_mean": 0.9}}}, "notes_on_the_results": {"notes_with_values_in_HSE06_unless_they_name_another_method": ["This C_Al–F_O(0) lies 0.17 eV above the lowest that was found at that charge, and so is metastable. The level between the two charges' lowest states is at 5.39 eV from the valence band's edge.", "In C_Al–F_O(0), C has left its site.", "This C_Al–F_O(-1) lies 0.23 eV above the lowest that was found at that charge, which is no longer the defect as it's named. The level between the two charges' lowest states is at 5.39 eV from the valence band's edge.", "In C_Al–F_O(-1), C has left its site.", "C_Al–F_O(-1) is never the lowest charge among the forms that keep its name (a negative U), by at least 0.21 eV: 0 and -3 are equal at 5.41 eV from the valence band's edge.", "The search for starts, in HSE06 or r²SCAN, met a state a little under its own lowest C_Al–F_O(-1), at this charge or another, in which the host had rearranged further or another defect had formed. That state wasn't taken as a start."]}, "run_times": ["HSE06 relaxation and search for lower electronic states in our DFT code, 4 runs (190 atoms): 19 to 31 s each on one H100.", "HSE06 in our DFT code: both charges' relaxations, the points of both curves, and the searches for lower electronic states (190 atoms): 151 s on one H100.", "HSE06 relaxation of the perfect supercell, and band edges in the primitive cell, in our DFT code (190 atoms): 22 s on one H200.", "HSE06 electron–phonon couplings with the band edges in our DFT code (190 atoms): 109 s on one H100.", "DD-r²SCAN in our DFT code: both charges' relaxations, the points of both curves, and the searches for lower electronic states (190 atoms): 229 s on one H100.", "DD-r²SCAN relaxation of the perfect supercell, and band edges in the primitive cell, in our DFT code (190 atoms): 15 s on one H100.", "HISS in our DFT code: both charges' relaxations, the points of both curves, and the searches for lower electronic states (190 atoms): 226 s on one H100.", "HISS relaxation of the perfect supercell, and band edges in the primitive cell, in our DFT code (190 atoms): 28 s on one H200.", "r²SCAN in our DFT code: both charges' relaxations, the points of both curves, and the searches for lower electronic states (190 atoms): 606 s on 32 vCPUs (Intel Xeon 6975P-C).", "r²SCAN relaxation of the perfect supercell, and band edges in the primitive cell, in our DFT code (190 atoms): 20 s on 32 vCPUs (Intel Xeon)."]}